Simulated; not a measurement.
{"formula": "Ca4MgTe5", "space_group": "R-3m", "property": "lattice thermal conductivity", "of": {"temperature_K": 300}, "method": {"name": "the phonons' Boltzmann equation with three-phonon, four-phonon and isotope scattering, and wave-like tunnelling between branches, on forces from r²SCAN+rVV10", "program": "The DFT code, phono3py 4.13 and FourPhonon 1.3, with our own scripts for the force constants", "known_error": "In our test of r²SCAN near 300 K on 44 crystals that are bonded in three dimensions, it lay typically 13% above single crystals' measured values and 50% above polycrystals', and one in ten was off by a factor of 2."}, "notes": ["Ca and Mg are ordered here on sites with like surroundings, over which a real sample may mix them at random. The conductivity is the ordered model's. Scattering by disorder is left out, so the disordered alloy's may be several times lower, above all where it mixes unlike masses.", "The conductivity is a mean over directions, for the perfect lattice as it is at 0 K, whether or not that survives to this temperature.", "The force constants were fitted to the forces in 96 randomly displaced supercells, with Born charges found by perturbation theory with r²SCAN.", "The strongest bonds set the cubic forces' share, which says little of a loosely held atom.", "The carriers' medians are weighted by the heat that each mode carries, and that of the free path needn't be the product of the other two. These medians follow whichever modes still carry the heat, so more scattering can raise them.", "Branches are counted from the lowest at each wavevector.", "The phonons' mesh has 867 wavevectors, and a listed mode's share of the heat is that of all its equivalent wavevectors together. The modes nearest Γ also stand for the longer waves that the mesh misses, so their shares, and those of the lowest frequencies, depend on the mesh.", "Tunnelling between branches is in the conductivity, and is left out of the shares of the heat and of the medians.", "An element's sites are numbered in the order in which the structure lists them.", "Wavevectors q are in the reciprocal axes of the conventional cell.", "The values leave out spin–orbit coupling.", "The remaining notes are on the crystal's structure and ground state.", "The gap in r²SCAN+rVV10 is typically 20 to 30% too narrow, by our tests.", "With spin–orbit coupling a gap in r²SCAN+rVV10 is usually too narrow, so it needn't be nearer the real one than the gap without."], "structure": {"cell": {"a": 4.426, "c": 54.367}, "sites": [["Ca", "6c", 0, 0, 0.2008], ["Ca", "6c", 0, 0, 0.3978], ["Mg", "3a", 0, 0, 0], ["Te", "3b", 0, 0, 0.5], ["Te", "6c", 0, 0, 0.0985], ["Te", "6c", 0, 0, 0.3036]], "relaxed_in": "r²SCAN+rVV10", "starting_structure": "a calculated one from the Alexandria database"}, "values": {"conductivity_W_per_m_K": 3.8, "conductivity_by_axis_W_per_m_K": {"a": 3.6, "b": 3.6, "c": 4.3}, "isotopically_pure_conductivity_W_per_m_K": 3.9, "conductivity_in_100_nm_grains_W_per_m_K": 2.7, "frequency_below_which_heat_is_carried_in_100_nm_grains_cm-1": {"50%": 63, "90%": 103}, "percent_of_heat_by_the_lowest_three_branches_in_100_nm_grains": 39, "lattice_thermal_diffusivity_mm2_per_s": 2.9, "isochoric_heat_capacity_MJ_per_m3_K": 1.3, "heat_carriers": {"median_free_path_nm": 23, "median_speed_km_per_s": 1.9, "median_lifetime_ps": 12, "percent_of_heat_capacity_that_carries_half_the_heat": 2.8}, "frequency_below_which_heat_is_carried_cm-1": {"50%": 52, "90%": 98}, "percent_of_heat_by_frequency_cm-1": {"0 to 20": 9, "20 to 40": 28, "40 to 60": 23, "60 to 80": 19, "80 to 100": 13, "100 to 120": 5, "over 120": 4}, "percent_of_heat_by_branch": {"1": 19, "2": 15, "3": 18, "4": 8, "5": 7, "6": 6, "7 to 30": 27}, "modes_that_carry_the_most_heat": [{"branch": 3, "at": "q = (0, 0, 1)", "equivalent_wavevectors": 2, "frequency_cm-1": 25, "speed_km_per_s": 4.0, "lifetime_ps": 180, "percent_of_heat": 6.0}, {"branch": 3, "at": "q = (1/17, 1/17, 1)", "equivalent_wavevectors": 12, "frequency_cm-1": 32, "speed_km_per_s": 2.0, "lifetime_ps": 110, "percent_of_heat": 2.5}, {"branch": 2, "at": "q = (2/17, 0, 1)", "equivalent_wavevectors": 6, "frequency_cm-1": 26, "speed_km_per_s": 1.9, "lifetime_ps": 190, "percent_of_heat": 2.3}, {"branch": 1, "at": "q = (1/17, 1/17, 0)", "equivalent_wavevectors": 6, "frequency_cm-1": 20, "speed_km_per_s": 2.1, "lifetime_ps": 140, "percent_of_heat": 2.2}, {"branch": 1, "at": "q = (0, 1/17, 1)", "equivalent_wavevectors": 6, "frequency_cm-1": 18, "speed_km_per_s": 2.2, "lifetime_ps": 98, "percent_of_heat": 2.1}, {"branch": 1, "at": "q = (1/17, 0, 1)", "equivalent_wavevectors": 6, "frequency_cm-1": 18, "speed_km_per_s": 2.2, "lifetime_ps": 88, "percent_of_heat": 1.9}, {"branch": 3, "at": "q = (1/17, 0, 0)", "equivalent_wavevectors": 6, "frequency_cm-1": 21, "speed_km_per_s": 4.1, "lifetime_ps": 20, "percent_of_heat": 1.5}, {"branch": 5, "at": "q = (0, 2/17, 1)", "equivalent_wavevectors": 6, "frequency_cm-1": 47, "speed_km_per_s": 3.8, "lifetime_ps": 28, "percent_of_heat": 1.3}], "heat_capacity_weighted_anharmonic_linewidth_percent_of_frequency": 2.6, "cubic_forces_at_classical_thermal_displacements_percent_of_harmonic": 21, "four_phonon_percent_of_heat_carrying_phonons_scattering": 11, "tunnelling_percent_of_conductivity": 8}, "ground_state": {"method": "r²SCAN+rVV10", "program": "dft", "energy_above_hull_meV_per_atom": 18, "magnetic_order": "none"}, "notes_on_the_results": {"notes": ["The conductivity would be 12% higher without four-phonon scattering, and unchanged in the relaxation-time approximation.", "Our own correction for the longest sound waves, which phono3py's mesh samples poorly, gives 7% of the conductivity.", "The grains' walls are taken to scatter every phonon. The conductivity in grains includes 0.31 W/(m K) of tunnelling, which was calculated again with the walls' scattering added to the modes' widths.", "Tunnelling isn't calculated again for the mean values without four-phonon scattering and with one isotope of each element, but is held at 0.30 W/(m K).", "By the fitted force constants, the lowest optical mode at Γ is 45 cm⁻¹, moving the atoms mostly perpendicular to c, with 81% of its kinetic energy on Te (47% on Te2 and 33% on Te3) and 19% on Ca (15% on Ca2); and the lowest mode of the waves that double the cell, at q = (0, 0, 3/2), is 23 cm⁻¹, moving the atoms mostly perpendicular to c, with 77% of its kinetic energy on Te (40% on Te2 and 28% on Te1) and 23% on Ca (16% on Ca1). Under 40 cm⁻¹ the fit can be off by tens of cm⁻¹, and can hide a weak instability. A mode can be low because its atoms are heavy, so these shares needn't show which atom is held most loosely.", "A separate calculation of its harmonic spectrum, by frozen waves, found no imaginary mode at its own wavevectors."]}, "run_times": {"this_property": ["Drawing of randomly displaced supercells: 1 s on 4 vCPUs (AMD EPYC).", "r²SCAN+rVV10 single point, 100 runs: from 7 s (40 atoms, 4 k-points) to 45 s (50 atoms, 24 k-points) on 16 vCPUs (AMD EPYC), summing to 22 min.", "r²SCAN DFPT permittivity and Born charges with their ground state (10 atoms, 64 k-points, further k-points of its own for the field's response): 26 s on 16 vCPUs (AMD EPYC).", "phono3py and FourPhonon, phonon Boltzmann transport with three-phonon scattering and randomly sampled four-phonon processes, after a fit of force constants to given forces (10 atoms, 867 three-phonon q-points): 3.4 min on 16 vCPUs (AMD EPYC).", "Together these used 6.8 vCPU-hours."]}}